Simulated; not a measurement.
{"formula": "C2H5N3NaO4PS", "space_group": "P-1", "property": "electric field gradients and quadrupole couplings", "method": {"name": "r²SCAN+rVV10", "program": "dft", "known_error": "In our tests on 74 crystals, 83 quadrupole couplings of various elements lay typically 10% from the measured ones, and within 25% four times in five, though small ones can be far off."}, "notes": ["The gradients are for atoms at rest. Vzz is the tensor's principal value of largest size. A coupling is the size of eQVzz/h, for the isotope's tabulated quadrupole moment Q (Stone, IAEA, INDC(NDS)-0833, 2021). A site's number counts its element's sites in the structure's order.", "Our tests had no ²H, and no ¹⁴N in a molecule. Where water or a CH₃, NH₃ or NH₄ group turns, a measured coupling is an average, and can be far smaller.", "The remaining notes are on the crystal's structure and ground state.", "The gap in r²SCAN+rVV10 is typically 20 to 30% too narrow, by our tests."], "caution": "Some of these results are doubtful; see the notes after them.", "structure": {"cell": {"a": 5.771, "b": 6.635, "c": 10.362, "alpha": 91.76, "beta": 94.12, "gamma": 107.23}, "sites": [["Na", "2i", -0.0342, 0.3417, 0.2796], ["C", "2i", 0.2488, 1.0104, 0.1498], ["C", "2i", 0.3127, 0.7114, 0.0247], ["P", "2i", 0.4953, 0.2196, 0.7264], ["O", "2i", 0.166, 0.1625, 0.1424], ["O", "2i", 0.2614, 0.6064, 0.9197], ["O", "2i", 0.3641, 0.6558, 0.6004], ["O", "2i", 0.3238, 0.607, 0.3376], ["N", "2i", 0.1907, 0.8553, 0.0511], ["N", "2i", 0.4001, 0.9896, 0.2497], ["N", "2i", 0.4889, 0.6985, 0.1146], ["H", "2i", 0.0561, 0.8583, 0.9803], ["H", "2i", 0.3426, 0.6522, 0.5052], ["H", "2i", 0.4209, 0.4102, 0.9057], ["H", "2i", 0.4557, 0.5564, 0.6184], ["H", "2i", 0.5368, 0.8826, 0.6832], ["S", "2i", 0.1667, 0.1235, 0.6432]], "relaxed_in": "r²SCAN+rVV10", "starting_structure": "a calculated one from the Materials Project"}, "values": {"sites": {"Na": {"Vzz_1e21_V_per_m2": -1.0, "asymmetry": 0.95, "Vzz_axis": "towards a neighbouring O", "isotope": "23Na", "quadrupole_coupling_size_MHz": 2.51, "highest_NQR_line_MHz": 1.43}, "C1": {"Vzz_1e21_V_per_m2": 2.56, "asymmetry": 0.43}, "C2": {"Vzz_1e21_V_per_m2": 2.57, "asymmetry": 0.39}, "P": {"Vzz_1e21_V_per_m2": -5.52, "asymmetry": 0.84}, "O1": {"Vzz_1e21_V_per_m2": -12.1, "asymmetry": 0.85, "isotope": "17O", "quadrupole_coupling_size_MHz": 7.51, "highest_NQR_line_MHz": 2.03}, "O2": {"Vzz_1e21_V_per_m2": -12.2, "asymmetry": 0.82, "isotope": "17O", "quadrupole_coupling_size_MHz": 7.56, "highest_NQR_line_MHz": 2.06}, "O3": {"Vzz_1e21_V_per_m2": -13.1, "asymmetry": 0.82, "isotope": "17O", "quadrupole_coupling_size_MHz": 8.14, "highest_NQR_line_MHz": 2.22}, "O4": {"Vzz_1e21_V_per_m2": 7.71, "asymmetry": 0.25, "isotope": "17O", "quadrupole_coupling_size_MHz": 4.77, "highest_NQR_line_MHz": 1.41}, "N1": {"Vzz_1e21_V_per_m2": -7.01, "asymmetry": 0.55, "isotope": "14N", "quadrupole_coupling_size_MHz": 3.46, "highest_NQR_line_MHz": 3.07}, "N2": {"Vzz_1e21_V_per_m2": -6.35, "asymmetry": 0.57, "isotope": "14N", "quadrupole_coupling_size_MHz": 3.14, "highest_NQR_line_MHz": 2.8}, "N3": {"Vzz_1e21_V_per_m2": -6.85, "asymmetry": 0.49, "isotope": "14N", "quadrupole_coupling_size_MHz": 3.39, "highest_NQR_line_MHz": 2.95}, "H1": {"Vzz_1e21_V_per_m2": 2.53, "asymmetry": 0.26, "isotope": "2H", "quadrupole_coupling_size_MHz": 0.175, "highest_NQR_line_MHz": 0.142}, "H2": {"Vzz_1e21_V_per_m2": 3.29, "asymmetry": 0.13, "isotope": "2H", "quadrupole_coupling_size_MHz": 0.227, "highest_NQR_line_MHz": 0.177}, "H3": {"Vzz_1e21_V_per_m2": 2.74, "asymmetry": 0.22, "isotope": "2H", "quadrupole_coupling_size_MHz": 0.189, "highest_NQR_line_MHz": 0.152}, "H4": {"Vzz_1e21_V_per_m2": 3.73, "asymmetry": 0.12, "isotope": "2H", "quadrupole_coupling_size_MHz": 0.258, "highest_NQR_line_MHz": 0.202}, "H5": {"Vzz_1e21_V_per_m2": 2.47, "asymmetry": 0.22, "isotope": "2H", "quadrupole_coupling_size_MHz": 0.171, "highest_NQR_line_MHz": 0.137}, "S": {"Vzz_1e21_V_per_m2": 18.0, "asymmetry": 0.22, "isotope": "33S", "quadrupole_coupling_size_MHz": 30.2, "highest_NQR_line_MHz": 15.2}}}, "ground_state": {"method": "r²SCAN+rVV10", "program": "dft", "energy_above_hull_meV_per_atom": 99, "magnetic_order": "none"}, "notes_on_the_results": {"notes": ["Where the asymmetry is near 1, Vzz's sign and axis say little.", "The remaining notes are on the crystal's structure and ground state.", "The crystal's relaxation moved far from the starting structure."]}, "run_times": {"this_property": ["r²SCAN+rVV10 single point with electric field gradients (34 atoms, 120 k-points): 19 s on 16 vCPUs (AMD EPYC)."]}}